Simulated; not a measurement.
{"formula": "PbSe3", "space_group": "P2_1/m", "property": "Bader charges", "method": {"name": "r²SCAN+rVV10, with Bader's analysis of the density", "program": "our DFT code", "known_error": "In our tests on over 100 crystals, our DFT code's and VASP's mean charges of an element differed by 0.01 e in the median, and by about 0.3 e at most, in perchlorates, where our DFT code's match a calculation with all the electrons."}, "notes": ["Sites are numbered by element in the order of the structure's list, and are given only where an element's atoms differ by 0.05 e or more.", "A Bader charge is not an oxidation state: in a salt it's usually smaller, and in an alloy it also counts how the atoms share the space.", "Our own script averages the atoms' charges, and gives any maximum of the density on a bond between two like atoms of a non-metal or metalloid to those atoms.", "The values leave out spin–orbit coupling.", "The remaining notes are on the crystal's structure and ground state.", "Without spin–orbit coupling, the gap in r²SCAN+rVV10 of a compound of Pb, Bi or Po can be far wider than the real one, as it is in PbTe and Bi₂Te₃."], "caution": "The crystal's structure or ground state is in some doubt; see the notes after the results.", "values": {"mean_charges_e": {"Pb": 0.88, "Se": -0.29}, "charges_of_unlike_sites_e": {"Se1": -0.82, "Se2": -0.02, "Se3": -0.04}, "mean_basin_volumes_Å3": {"Pb": 26.1, "Se": 30.7}}, "structure": {"cell": {"a": 6.066, "b": 4.195, "c": 9.632, "beta": 105.53}, "sites": [["Pb", "2e", 0.2191, 0.25, 0.4126], ["Se", "2e", 0.6929, 0.25, 0.3772], ["Se", "2e", 0.7371, 0.25, -0.0548], ["Se", "2e", 1.0277, 0.25, 0.8506]], "relaxed_in": "r²SCAN+rVV10", "starting_structure": "a calculated one from the Alexandria database"}, "ground_state": {"method": "r²SCAN+rVV10", "program": "our DFT code", "energy_above_hull_meV_per_atom": 93, "magnetic_order": "none"}, "notes_on_the_results": {"notes": ["The remaining notes are on the crystal's structure and ground state.", "The crystal's relaxation moved far from the starting structure."]}, "run_times": {"this_property": ["Our DFT code, r²SCAN+rVV10 single point with Bader charges (8 atoms, 168 k-points): 26 s on 4 vCPUs (AMD EPYC)."]}}